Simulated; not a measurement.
{"material": "amorphous Ti₅₀Cu₂₉B₂₁", "family": "amorphous metals", "design": {"base": "Ti", "second": "Cu", "second_percent": 29, "third": "B", "third_percent": 21, "fourth": null, "fourth_percent": 0}, "nominal_atomic_percent": {"B": 21.0, "Cu": 29.0, "Ti": 50.0}, "method": "One cell of this glass, which learned potentials quenched from the melt and DFT then relaxed. One cell's values scatter about the glass's. So fast a quench leaves more disorder than a real glass has, and the composition may really crystallise or unmix. VASP then calculated the cells in r²SCAN at one k-point, without spin. A cell counts as relaxed if no force is over 0.15 eV/Å. For the moduli, our DFT code relaxed the atoms of this cell further, to a tolerance of 0.01 eV/Å, in r²SCAN at one k-point, at VASP's volume and with spin treated as in VASP. No atom moved by more than 0.02 Å. Our DFT code then relaxed the atoms again under each of six strains, at ±1%. A cell gives no moduli if an atom then moves by over 0.15 Å. One k-point is coarse for a metal, so a finer mesh could move the moduli either way. The moduli are Voigt's averages, an upper bound. Neighbours are counted within the mean of their solid-angle shells (but within 0.4 Å of the sum of their covalent radii for a pair of B or P with B, Si, P or Ge), and their means are over the atoms. The mean bond length averages each kind of bond's median. The formation energy is from the elements' crystals and molecules, whose runs had their own cutoff and k-meshes, with no correction.", "check_against_measurements": {"summary": "Against measurements on amorphous metals, this method's mean error, and its root-mean-square error in a change, were: density 3% high and 9% (31 cases); Young's modulus 9% low and 17% (58 cases, and 2 with no value). Over amorphous materials of all sorts, they were 1% high and 2% for 50 bond lengths, and 1% high and 13% for 53 coordination numbers. No formation energy or thermal conductivity was compared. Magnetisations were compared almost only for alloys rich in Fe, Co and Ni. The spins start parallel, so a dilute alloy can keep a moment here and really be no ferromagnet, as Co₄₅Y₅₅ did, with 0.12 T. Moduli for which DFT relaxed the atoms under strain, as here, weren't compared with measurements. In those that were, a learned potential proposed how the atoms shift, which relaxes them less fully, and so gives stiffer values. So this record's method is probably further below measured moduli, on average, than that comparison shows.", "properties": {"density": {"bar": "missed, with an error in a change of 9%, against a bar of 5.5% and 80% for predicting no change", "least_change_taken_as_resolved": "10%"}, "Young's modulus": {"bar": "unchecked", "least_change_taken_as_resolved": "22%"}}}, "atoms_in_the_cell": {"B": 21, "Cu": 29, "Ti": 50}, "density_g_per_cm3": 5.66, "youngs_modulus_gpa": 130.658, "mean_coordination": 11.94, "mean_bond_length_angstrom": 2.641, "formation_energy_ev_per_atom": -0.175, "bulk_modulus_gpa": 143.813, "shear_modulus_gpa": 48.443, "failures": [], "structure_from_the_learned_potential": {"cubic_cell_side_angstrom": 10.944, "positions_angstrom": {"B": [[4.931, 0.077, 10.244], [8.489, 4.603, 10.302], [9.324, 10.525, 0.167], [1.549, 0.634, 9.96], [6.714, 4.714, 7.711], [8.729, 8.152, 4.398], [6.003, 5.069, 1.411], [6.193, 9.783, 5.813], [1.233, 5.172, 9.827], [4.297, 4.679, 0.627], [5.777, 0.823, 0.557], [6.614, 3.294, 6.776], [3.673, 3.162, 1.102], [3.932, 6.777, 2.913], [5.381, 3.52, 1.269], [6.678, 9.808, 7.614], [5.304, 10.401, 8.698], [3.849, 0.88, 6.192], [8.872, 1.245, 0.126], [4.779, 8.253, 2.959], [10.7, 10.683, 4.745]], "Cu": [[3.459, 5.236, 9.786], [0.211, 3.681, 1.971], [0.464, 3.563, 6.162], [3.532, 4.957, 5.691], [2.214, 6.446, 4.066], [9.578, 7.499, 6.463], [7.764, 9.053, 0.709], [6.68, 0.68, 4.346], [0.427, 7.717, 1.854], [1.72, 4.024, 4.113], [9.863, 3.062, 10.813], [9.757, 3.564, 4.253], [3.118, 7.439, 8.481], [8.373, 0.427, 7.634], [7.878, 2.312, 5.628], [0.042, 5.72, 3.151], [8.767, 4.861, 2.057], [2.708, 8.822, 4.39], [8.987, 7.371, 2.376], [1.107, 1.894, 8.062], [0.319, 5.855, 5.671], [0.509, 1.8, 3.983], [9.13, 0.985, 3.957], [2.947, 1.579, 4.223], [2.644, 2.64, 6.378], [9.175, 2.431, 2.16], [1.658, 9.66, 8.518], [9.802, 7.994, 10.882], [2.198, 2.456, 2.217]], "Ti": [[1.804, 7.808, 6.51], [3.565, 9.296, 10.115], [0.032, 6.868, 8.463], [6.185, 8.307, 9.401], [8.799, 5.945, 4.43], [5.061, 6.31, 7.776], [0.704, 9.725, 0.07], [6.08, 4.864, 9.994], [0.087, 8.387, 4.441], [6.393, 6.511, 3.122], [4.667, 3.551, 7.792], [8.89, 4.59, 6.575], [8.753, 9.055, 8.848], [7.093, 7.702, 6.361], [5.965, 0.993, 7.035], [7.59, 6.479, 0.453], [10.173, 1.509, 6.29], [7.594, 0.454, 1.884], [2.744, 8.501, 1.854], [4.298, 9.45, 7.045], [4.582, 7.345, 5.101], [2.047, 4.942, 7.709], [1.867, 3.006, 10.342], [6.242, 5.134, 5.488], [4.934, 2.444, 10.221], [3.404, 0.856, 8.518], [10.687, 9.78, 6.991], [4.301, 4.57, 3.051], [6.941, 3.504, 3.315], [7.841, 2.937, 8.701], [4.685, 6.933, 0.742], [2.257, 5.397, 1.484], [3.154, 0.681, 0.62], [6.878, 9.075, 3.601], [4.486, 10.49, 4.327], [10.477, 4.104, 8.681], [7.215, 0.219, 9.918], [1.819, 10.852, 5.849], [8.217, 6.165, 8.687], [8.504, 10.078, 5.523], [9.733, 9.797, 2.534], [7.352, 2.879, 0.551], [1.453, 10.666, 2.961], [0.12, 1.131, 1.044], [10.47, 5.605, 0.279], [5.34, 9.714, 1.29], [4.976, 2.666, 5.133], [10.256, 0.741, 9.327], [4.993, 1.692, 2.423], [1.811, 7.223, 10.526]]}}, "structure_relaxed_by_dft": {"cubic_cell_side_angstrom": 10.94, "positions_angstrom": {"B": [[4.908, 0.119, 10.22], [8.518, 4.635, 10.336], [9.312, 10.5, 0.183], [1.491, 0.716, 9.93], [6.714, 4.681, 7.729], [8.764, 8.161, 4.385], [6.026, 5.059, 1.43], [6.23, 9.846, 5.809], [1.216, 5.153, 9.882], [4.284, 4.697, 0.642], [5.74, 0.847, 0.551], [6.581, 3.262, 6.805], [3.636, 3.19, 1.115], [3.919, 6.782, 2.939], [5.36, 3.525, 1.273], [6.67, 9.837, 7.611], [5.294, 10.365, 8.71], [3.841, 0.851, 6.158], [8.865, 1.226, 0.196], [4.728, 8.278, 3.033], [10.706, 10.678, 4.714]], "Cu": [[3.45, 5.2, 9.794], [0.176, 3.697, 1.993], [0.45, 3.568, 6.151], [3.528, 4.945, 5.731], [2.199, 6.425, 4.04], [9.595, 7.557, 6.423], [7.757, 9.036, 0.752], [6.673, 0.712, 4.326], [0.425, 7.771, 1.829], [1.764, 4.007, 4.147], [9.846, 3.054, 10.842], [9.694, 3.541, 4.257], [3.148, 7.397, 8.424], [8.344, 0.468, 7.63], [7.886, 2.31, 5.672], [0.033, 5.759, 3.123], [8.781, 4.827, 2.055], [2.761, 8.774, 4.379], [9.002, 7.377, 2.374], [1.105, 1.968, 8.112], [0.323, 5.854, 5.631], [0.484, 1.791, 3.927], [9.125, 0.997, 3.963], [2.903, 1.612, 4.237], [2.62, 2.591, 6.403], [9.142, 2.399, 2.156], [1.729, 9.6, 8.51], [9.789, 8.073, 10.819], [2.18, 2.459, 2.216]], "Ti": [[1.84, 7.734, 6.484], [3.704, 9.19, 10.082], [0.024, 6.788, 8.379], [6.275, 8.26, 9.305], [8.812, 5.949, 4.425], [5.121, 6.313, 7.75], [0.736, 9.747, 0.016], [6.079, 4.855, 10.002], [0.134, 8.41, 4.422], [6.395, 6.508, 3.116], [4.669, 3.567, 7.81], [8.933, 4.601, 6.611], [8.727, 9.105, 8.768], [7.104, 7.734, 6.366], [5.934, 0.975, 7.015], [7.571, 6.463, 0.47], [10.209, 1.469, 6.289], [7.52, 0.432, 1.886], [2.771, 8.462, 1.793], [4.33, 9.414, 7.01], [4.586, 7.264, 5.147], [2.005, 4.87, 7.774], [1.822, 3.026, 10.406], [6.33, 5.111, 5.468], [4.841, 2.474, 10.23], [3.4, 0.82, 8.481], [10.719, 9.797, 7.026], [4.302, 4.561, 3.042], [6.943, 3.488, 3.349], [7.857, 2.966, 8.705], [4.72, 6.926, 0.786], [2.218, 5.375, 1.458], [3.129, 0.679, 0.581], [6.852, 9.036, 3.67], [4.46, 10.49, 4.272], [10.453, 4.121, 8.718], [7.176, 0.204, 9.929], [1.84, 10.748, 5.816], [8.213, 6.181, 8.665], [8.517, 10.099, 5.493], [9.724, 9.855, 2.503], [7.333, 2.866, 0.53], [1.513, 10.649, 2.939], [0.13, 1.12, 1.073], [10.454, 5.709, 0.308], [5.307, 9.724, 1.309], [4.942, 2.716, 5.159], [10.213, 0.771, 9.325], [4.962, 1.705, 2.427], [1.813, 7.217, 10.443]]}}, "run_times": ["tight r²SCAN relaxation in our DFT code, 6 runs (100 atoms): 25 to 124 s each on 16 vCPUs (AMD EPYC, Intel Xeon).", "r²SCAN relaxations in our DFT code at a strain of each sign, 18 runs (100 atoms): 47 to 221 s each on 16 vCPUs (AMD EPYC, Intel Xeon)."]}